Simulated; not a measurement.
{"formula": "Fe7Co", "space_group": "P4/mmm", "property": "surface energy and work function", "of": {"face": "(1 0 0)", "terminations": ["4 Fe, with Fe3Co at 2.01 Å beneath it as cut", "Fe3Co, with 4 Fe at 2.01 Å beneath it as cut"]}, "method": {"name": "r²SCAN on a slab", "program": "dft", "known_error": "In our r²SCAN tests on four faces of Fe and Ni, work functions were 0.25 to 1.0 eV too low, and Fe's mean surface energy matched measurement; other magnets' are untested."}, "notes": ["The slab was started in the crystal's magnetic order, and no other was tried at the face.", "The surface stress is rough: in our test on one face of a metal, it went from 0.8 to 1.9 N/m with the mesh and the thickness.", "The moments are sizes, for each element's outermost atoms, however deep those lie. Each is within a sphere whose radius is about 0.4 of its atom's shortest bond, so a change in that bond at the face changes the value by that alone.", "The cut breaks 52.0 Fe–Fe (2.45 to 2.84 Å) and 17.3 Fe–Co (2.45 to 2.84 Å) bonds per nm², for the two new faces together.", "The slab's two sides differ, so its energy and stress are their means, and any pair of numbers is in the order of the terminations.", "The slab is bare and stoichiometric. A learned potential (PET-OMat) chose its cut and starting positions, from which r²SCAN relaxed it, with its middle held. A reconstruction may have been missed, and no other thickness was tried.", "The remaining notes are on the crystal's structure and ground state.", "r²SCAN puts the magnetic metals Cr, Fe and Co too low in energy beside many of their compounds, so one that has been made can seem unstable, most of all where that element is among its competing phases.", "r²SCAN can give a metal moments that are too large, or that the real one lacks, and can choose the wrong order."], "structure": {"cell": {"a": 4.017, "c": 5.747}, "sites": [["Fe", "1a", 0, 0, 0], ["Fe", "1b", 0, 0, 0.5], ["Fe", "1c", 0.5, 0.5, 0], ["Fe", "4i", 0, 0.5, 0.2544], ["Co", "1d", 0.5, 0.5, 0.5]], "relaxed_in": "r²SCAN", "starting_structure": "a calculated one from the Alexandria database", "slab": {"atoms": 24, "thickness_A": 12.0, "surface_cell": {"a": 4.02, "b": 5.75, "gamma": 90.0}}}, "values": {"mean_surface_energy_J_per_m2": 2.57, "work_function_eV": [4.87, 4.89], "mean_tensile_surface_stress_averaged_over_directions_N_per_m": 1.8, "outer_atoms_move_out_from_slab_middle_A": [{"Fe": {"least": -0.05, "greatest": 0.05}}, {"Fe": 0.0, "Co": -0.1}], "moment_within_spheres_of_topmost_atoms_μB": [{"Fe": 2.95, "Co": 1.94}, {"Fe": 3.0, "Co": 1.95}], "their_moment_within_spheres_in_the_crystal_μB": [{"Fe": 2.78, "Co": 1.93}, {"Fe": 2.81, "Co": 1.93}]}, "ground_state": {"method": "r²SCAN", "program": "dft", "energy_above_hull_meV_per_atom": 7, "magnetic_order": "ferromagnetic"}, "run_times": {"this_property": ["The learned potential PET-OMat, first guess at the structure, which DFT may not use (8 atoms): 8 s on 4 vCPUs (AMD EPYC).", "The learned potential PET-OMat, screening and relaxations of candidate slabs, 3 runs (at most 96 atoms): from 27 s (1 face) to 2.5 min (13 faces) on 16 vCPUs (AMD EPYC), summing to 3.7 min.", "r²SCAN relaxation in a fixed cell, 5 runs (spin-polarised, cell with vacuum): from 28 s (16 atoms, 81 k-points, 5 steps) to 8.0 min (64 atoms, 30 k-points, 5 steps) on 16 vCPUs (AMD EPYC), summing to 16 min.", "r²SCAN single point, 10 runs (spin-polarised): from 18 s (8 atoms, 2,352 k-points) to 6.7 min (64 atoms, 56 k-points, cell with vacuum) on 16 vCPUs (AMD EPYC), summing to 21 min.", "Together these used 11 vCPU-hours.", "These runs were for 5 cuts of its faces together."]}}